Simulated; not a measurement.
{"material": "amorphous Hf₈₉Al₁₁ oxynitride with 5% N", "nominal_atomic_percent": {"Al": 3.8, "Hf": 30.72, "N": 3.27, "O": 62.21}, "how_its_cells_were_made": "The learned potential PET-MAD-S 1.6 cooled 6 melts of about 100 atoms (starting temperature 4100 to 4500 K) at 90 to 290 K/ps, with its pressure corrected to DFT's, to 45% of their starting temperature, and then to 300 K in a few ps. VASP, in r²SCAN+rVV10 without spin, then relaxed each glass's atoms and volume at 0 K. Springs kept the hot anions from pairing. So fast a quench leaves more disorder than a real glass has, and the composition may really crystallise or unmix.", "cells": 6, "density": {"method": "The volume that VASP's r²SCAN+rVV10 gave after the learned potential's quench.", "known_error": "It was 4% from the measured density (root mean square) in 45 oxide glasses and dense films.", "g_per_cm3": 9.01}, "thermal_conductivity": {"method": "Calculated by the harmonic theory of Allen and Feldman, in r²SCAN+rVV10 without spin, by our plane-wave PAW DFT code. That relaxed each cell's atoms again at its volume, to 0.003 eV/Å, and found its force constants by perturbation theory, at 500 eV and Γ. They were interpolated to 4×4×4 wavevectors, with the long-ranged forces of the Born charges. A mode's diffusivity sums its couplings to the others by the heat flux, and we gave that sum's delta function a Gaussian's standard deviation of 1.2 meV, which is four spacings of the lower half of the modes. The modes have Bose–Einstein statistics, and the structure is frozen at every temperature. Anharmonicity, the long free paths of sound waves, any electrons' heat and a film's interfaces are left out.", "known_error": "It usually reads low, and it failed its check on films. For about 55 bulk oxide glasses at room temperature, it gave a median 0.8 of the measured value, and 0.65 to 1.1 for eight in ten. About a quarter of those were measured as diffusivities, which we multiplied by our own heat capacities. For 19 oxide and nitride films the median was 0.8 too, but that range was 0.5 to 1.6, and it predicted the changes between one laboratory's films no better than assuming none. In–Zn and In–Ga–Zn oxides read 0.45 to 0.75, and no oxide of Hf or Zr could be checked. Other temperatures are nearly unchecked, and the cold values can be much lower still, as Si₃N₄'s was at 100 K.", "numerical_tests": "In tests on three to fourteen oxide cells each, other k-points, a higher cutoff or HSE06 moved the value at 300 K by under 2%. Twice the atoms moved Al₂O₃'s by 2%, and SiO₂'s by −1 ± 8%. VASP's force constants, with our own sum, agreed within 3% in two cells.", "at_300_k_w_per_m_k": 0.842, "its_standard_error_over_the_cells": 0.006, "by_cell_at_300_k_w_per_m_k": {"1": 0.863, "2": 0.843, "3": 0.849, "4": 0.839, "5": 0.817, "6": 0.842}, "thermal_diffusivity_at_300_k_mm2_per_s": 0.333, "by_temperature_w_per_m_k": {"100 K": 0.403, "150 K": 0.561, "200 K": 0.684, "250 K": 0.776, "300 K": 0.842, "400 K": 0.926, "500 K": 0.974, "600 K": 1.0}}, "minimum_thermal_conductivity": {"method": "Cahill and Pohl's formula, for comparison, with the speeds of sound from Voigt's averages of VASP's r²SCAN+rVV10 elastic constants. For those a learned potential proposed how the ions follow a strain.", "known_error": "For about 75 oxides and nitrides, the value at 300 K was a median 1.0 times the measured one, and 0.7 to 1.6 for eight in ten. Such cells' Young's moduli average about a fifth under the measured ones, so the speeds are probably a tenth low.", "longitudinal_and_transverse_speeds_km_per_s": [5.05, 2.64], "at_300_k_w_per_m_k": 0.96, "at_high_temperature_w_per_m_k": 1.1}, "thermodynamics": {"method": "Our harmonic sums over the same r²SCAN+rVV10 modes of our DFT code, at constant volume.", "known_error": "They weren't checked against measurements. They leave out anharmonicity, expansion, the glass transition and the configurational entropy.", "heat_capacity_j_per_g_k": {"100 K": 0.116, "150 K": 0.173, "200 K": 0.219, "250 K": 0.255, "300 K": 0.28, "400 K": 0.314, "500 K": 0.333, "600 K": 0.345}, "vibrational_entropy_at_300_k_j_per_k_and_mole_of_atoms": 19.7, "zero_point_energy_mev_per_atom": 69.7}, "vibrations": {"method": "Our sums over the same harmonic r²SCAN+rVV10 modes and Allen–Feldman diffusivities of our DFT code, with the cells pooled. A participation ratio is 1 where all atoms share a mode's energy equally.", "known_error": "They weren't checked against measurements. In four cells of various glasses, VASP's wavenumbers agreed within about 5 cm⁻¹ (root mean square). So small a cell describes the lowest band poorly, and overstates a localised mode's participation ratio.", "columns": ["per cent of the modes", "their mean diffusivity in mm²/s", "per cent of the conductivity at 300 K", "their mean participation ratio at Γ", "per cent of the infrared intensity at Γ, by the Born charges of every cell"], "by_wavenumber_per_cm": {"0 to 50": [1.5, 0.883, 5.3, 0.18, 0.1], "50 to 100": [8.0, 0.462, 14.7, 0.23, 0.6], "100 to 150": [10.2, 0.383, 15.3, 0.25, 1.1], "150 to 200": [8.6, 0.334, 10.9, 0.31, 2.3], "200 to 250": [7.9, 0.25, 7.3, 0.35, 6.5], "250 to 300": [6.6, 0.265, 6.1, 0.35, 11.2], "300 to 350": [6.4, 0.303, 6.4, 0.34, 13.6], "350 to 400": [6.5, 0.32, 6.5, 0.34, 12.8], "400 to 450": [6.8, 0.314, 6.1, 0.33, 12.0], "450 to 500": [7.0, 0.307, 5.7, 0.34, 10.2], "500 to 550": [6.5, 0.289, 4.6, 0.31, 9.7], "550 to 600": [6.0, 0.284, 3.8, 0.29, 6.7], "600 to 650": [4.4, 0.297, 2.6, 0.28, 4.2], "650 to 700": [3.9, 0.298, 2.1, 0.28, 2.9], "700 to 750": [3.6, 0.28, 1.6, 0.24, 1.9], "750 to 800": [3.1, 0.196, 0.9, 0.18, 1.7], "800 to 850": [1.9, 0.112, 0.3, 0.09, 1.3], "850 to 900": [0.9, 0.072, 0.1, 0.04, 1.2], "900 to 950": [0.1, 0.009, 0.0, 0.02, 0.1]}}, "dielectric_response": {"method": "Perturbation theory in r²SCAN+rVV10 by our DFT code, on a shifted 2×2×2 mesh, with the ions' part from the harmonic modes at Γ. One soft mode can dominate that part in a cell, so these are medians over every cell.", "known_error": "These weren't themselves checked against measurements. In 356 oxide cells both constants were a median 2% above those of a method in VASP, whose static constant erred by about 25% against measured oxides. That one was 1.6 to 1.8 times too high for five of nine films with much La or Zr, and only 0.4 to 0.6 of the four highest measured constants, those of Nb₂O₅, SrTa₂O₆, LaLuO₃ and a bismuth borate.", "electronic_dielectric_constant": 4.4, "static_dielectric_constant": 18.4, "mean_born_charges_e": {"Al": 3.01, "Hf": 4.95, "N": -3.08, "O": -2.47}}, "notes_on_the_results": {"remarks": ["1 of the 6 melts showed Bragg peaks at first, and ended amorphous only when cooled again, faster."]}, "run_times": ["r²SCAN+rVV10 relaxation, perturbation theory with a field and Allen–Feldman sums in our DFT code, 6 runs (99 to 101 atoms): 799 to 1,016 s each on 16 vCPUs (AMD EPYC)."]}